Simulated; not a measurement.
{"formula": "Mg2ZnO3", "space_group": "Cmc2_1", "property": "point defect", "of": {"defect": "Mg on Zn's site"}, "method": {"name": "DD-RSH-CAM supercell at one k-point, with the atoms held where r²SCAN left them after a search in PBEsol, and corrected for its size", "program": "VASP 6.6.1, with our DFT code for the band gap and the permittivities, and pydefect 0.10.1 for the correction"}, "notes": ["Charges from +2 to −2 were calculated, in a supercell of 72 atoms whose images lie 9.8 Å apart. There, at one mean-value k-point, away from Γ, VASP relaxed 17 defect structures with PBEsol, and then, with r²SCAN, the best at each charge that the defect held. A relaxation stops, often at its first step in the second functional, once it is predicted to gain under 4 meV more in the first or 8 meV in the second, and that gain is counted. One that runs out of steps may have up to 50 meV left. The size correction (after Kumagai and Oba) uses a static permittivity of 6.1 to 7.3 by axis.", "An electron that might trap itself beside it wasn't sought. This Mg has no valence electron left to give once the defect's charge is 0, so at +2 the further holes are on the host's atoms. Only the nearest neighbours are listed, so longer bonds may be left out.", "In our tests on nine oxides of Zn, Cd or main-group metals, DD-RSH-CAM's gap was always wider than the measured one, by 0.7 eV on average. So this gap may be too wide, and levels may lie nearer one edge or both than is given.", "The remaining notes are on the crystal's structure and ground state.", "The gap in r²SCAN is typically 20 to 30% too narrow, by our tests."], "caution": "Some of these results are doubtful; see the notes after them.", "structure": {"cell": {"a": 9.781, "b": 5.645, "c": 5.131}, "sites": [["Mg", "8b", 0.1663, 0.168, 0], ["Zn", "4a", 0, 0.3324, 0.4979], ["O", "4a", 0, 0.3329, 0.8865], ["O", "8b", 0.1677, 0.1648, 0.3856]], "relaxed_in": "r²SCAN", "starting_structure": "a calculated one from the Alexandria database"}, "values": {"host_band_gap_eV": 6.29, "stable_charges": null, "transition_levels": [{"charges": "+2/+1", "above_valence_band_eV": null, "below_conduction_band_eV": null}, {"charges": "+1/0", "above_valence_band_eV": null, "below_conduction_band_eV": null}]}, "ground_state": {"method": "r²SCAN", "program": "our DFT code", "energy_above_hull_meV_per_atom": 72, "magnetic_order": "none"}, "notes_on_the_results": {"notes": ["VASP then ran DD-RSH-CAM on three of the defect's structures and on the perfect cell, with the atoms held. Those are the states that were stable in r²SCAN or might become so, and the hybrid hasn't tested any other charge. The valence-band top is the perfect cell's highest level, moved by r²SCAN's step from its k-point to the true top, and the gap of 6.3 eV is DD-RSH-CAM's by our DFT code. DD-RSH-CAM's share of exact exchange falls from 100% at short range to 32% at long range, which is the inverse of the crystal's electronic permittivity, and is half way between at 0.3 Å.", "The study in r²SCAN has these doubts. A hole traps itself beside it by 0.38 eV, and in the perfect crystal by 0.38 eV, so the defect hardly binds it, and the energy and levels at a charge of +1 aren't counted. The hybrid ran only on its structures, so a level beside a charge of +1 isn't settled here either.", "As the Fermi level rises through the gap, the defect's charge seems to go from +2 to +1, then 0. (+2/+1) isn't settled, and came out 0.13 eV above the valence-band top and 6.16 eV below the conduction-band bottom. (+1/0) isn't settled, and came out 0.92 eV above the valence-band top and 5.37 eV below the conduction-band bottom. No negative state was found to be stable in the gap.", "Counting from the valence-band top, the study from r²SCAN's energies, in HSE06's gap of 4.3 eV, has (+1/0) at 0.38 eV. That puts (+1/0) 3.92 eV below HSE06's conduction-band bottom. That study's energy at a charge of +1 isn't plain r²SCAN's, whose self-interaction tends to spread a carrier. The trapped hole's energy is taken from its orbital, as calculated in the same structure without that carrier. Not all of that study's levels are settled.", "At a charge of 0, it has 4 O at 1.97 Å, where Zn had 4 O at 1.98 Å. At a charge of +1, with one unpaired electron and 66% of the atoms' spin on one O, it has 4 O at 1.95 to 2.00 Å, where Zn had 4 O at 1.98 Å. At a charge of +2, it has 4 O at 1.88 to 1.97 Å, where Zn had 4 O at 1.98 Å, and lies 0.4 Å off the site, and 2 O atoms have moved 0.9 Å off their sites, and two O have formed a bond of 1.56 Å.", "At a charge of +1, DD-RSH-CAM leaves a force of 1.7 eV/Å, net of any in the perfect cell, on an atom, so that state might gain up to some tenths of an eV by relaxing. With self-interaction taken out, the study in r²SCAN traps a hole 0.38 eV from the valence-band top, at a charge of +1. Methods can differ by half an eV or more on such a carrier, even on one structure.", "That near the valence-band top, and at so high a charge, (+2/+1) may not lie in the gap at all, given the error of the correction for the cell's size.", "The remaining notes are on the crystal's structure and ground state.", "Another structure of this formula, one from the Materials Project in space group P-3m1, lies 38 meV per atom below the crystal."], "on_the_method": {"known_error": "This sort of defect wasn't checked systematically, but donors' levels deeper than 0.1 eV were 0.4 eV from measured ones on average, and anion vacancies' 0.2 eV."}}, "run_times": {"this_property": ["Our DFT code, r²SCAN DFPT permittivity and Born charges with their ground state (12 atoms, 72 k-points, further k-points of its own for the field's response): 10 s on 16 vCPUs (AMD EPYC).", "Our DFT code, RPA@r²SCAN dielectric matrix at one q-point with its ground state (12 atoms, 4 k-points, 1,272 empty bands, 150 eV screening cutoff): 18 s on 16 vCPUs (AMD EPYC).", "Our DFT code, DD-RSH-CAM single point (12 atoms, 36 k-points): 23 s on 16 vCPUs (AMD EPYC).", "Our DFT code, r²SCAN single point (12 atoms, 72 k-points): 8 s on 4 vCPUs (AMD EPYC).", "Our DFT code, HSE06 single point (12 atoms, 36 k-points): 18 s on 16 vCPUs (AMD EPYC).", "Our DFT code, r²SCAN single point with band energies (12 atoms, 150 k-points, bands at 4 k-points): 12 s on 4 vCPUs (AMD EPYC).", "Our DFT code, r²SCAN DFPT Γ-point phonons, permittivity and Born charges with their ground state (12 atoms, 72 k-points, further k-points of its own for the field's response): 24 s on 16 vCPUs (AMD EPYC).", "pydefect, finite-size charge corrections, 18 runs: 2 to 4 s each on 4 vCPUs (AMD EPYC), summing to 44 s.", "Its runs, timed or not, include those on the perfect crystal, and the semilocal search for the defect's structures."]}}